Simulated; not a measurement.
{"formula": "Mg3(PO4)2", "space_group": "P2_1/c", "property": "relaxed structure and ground state", "method": {"name": "revPBE+D3", "program": "dft", "in_general": "The crystal is relaxed with density functional theory in a plane-wave PAW code, using revPBE+D3, with spin. That is revPBE, a GGA functional, with the D3(BJ) correction for dispersion forces. DFT starts from a learned potential's guess (PET-MAD or PET-OMat) where that lies near the starting structure, and from the starting structure too where the guess goes far. A few collinear magnetic orders are tried wherever a moment survives, and the relaxation keeps the starting symmetry unless such an order lowers it. All this is at 0 K, for perfectly ordered crystals, without zero-point energy, spin–orbit coupling or a Hubbard U."}, "values": {"volume_Å3_per_atom": 12.22, "density_g_per_cm3": 2.75, "formation_energy_eV_per_atom": -2.561, "band_gap_eV": 5.49, "least_direct_gap_eV": 5.52, "magnetic_order": "none"}, "structure": {"cell": {"a": 5.12, "b": 8.239, "c": 8.864, "beta": 121.84}, "sites": [["Mg", "2a", 0, 0, 0], ["Mg", "4e", 0.0083, 0.1422, 0.6084], ["P", "4e", 0.3435, 0.696, 0.3056], ["O", "4e", 0.1908, 0.6327, 0.7442], ["O", "4e", 0.1944, 0.5751, 0.1474], ["O", "4e", 0.2731, 0.6453, 0.4491], ["O", "4e", 0.3078, 0.1992, 0.1194]], "relaxed_in": "revPBE+D3", "starting_structure": "a measured one from the Crystallography Open Database", "before_relaxation": {"space_group": "P2_1/c", "cell": {"a": 5.071, "b": 8.282, "c": 8.832, "beta": 120.93}, "sites": [["Mg", "2a", 0, 0, 0], ["Mg", "4e", 0.0175, 0.1432, 0.6095], ["P", "4e", 0.3359, 0.6946, 0.3004], ["O", "4e", 0.1878, 0.6371, 0.7408], ["O", "4e", 0.1914, 0.5759, 0.1455], ["O", "4e", 0.2599, 0.6446, 0.4411], ["O", "4e", 0.3226, 0.1995, 0.1262]]}}, "measured": ["Measured at 296 K: a = 5.071 Å, b = 8.282 Å, c = 8.832 Å and β = 120.93° (Hong et al., Acta Crystallographica C, 2010; COD 2017953). The relaxed volume is 0.2% smaller. In the measured cell, the relaxed fractional coordinates put every atom within 0.07 Å of its measured place."], "notes_on_the_results": {"notes": ["Relaxed Mg₃(PO₄)₂: space group P2_1/c, 26 atoms in the primitive cell, 12.22 Å³ per atom, 2.75 g/cm³", "Neighbours: Mg1 has 6 O (2 at 2.06, 2 at 2.13 and 2 at 2.15 Å) [MgO₆ octahedron, angles 82 to 98°]. Mg2 has 5 O at 1.97 to 2.15 Å. P has 4 O (1 at 1.54, 2 at 1.55 and 1 at 1.57 Å). O1, O2, O3 and O4 have 1 P at 1.54 to 1.57 Å and 2 Mg at 1.97 to 2.15 Å. The shortest Mg–Mg distance is 3.00 Å.", "Formation energy: −2.561 eV per atom, from hcp Mg (space group P6_3/mmc), black P (space group Cmce; measured enthalpies usually start from red P or else from white P, which lies higher) and O₂ molecules.", "Magnetism: no moments survive from a start with parallel spins.", "Band gap (revPBE+D3): 5.49 eV, indirect, from a point near k = (0, 0, 0.4) to Γ. The least direct gap is 5.52 eV, at Γ. Here k is in the reciprocal axes of the conventional cell."]}, "run_times": {"this_calculation": ["revPBE+D3 single point (26 atoms, 36 k-points, spin-polarised): 22 s on 4 vCPUs (AMD EPYC).", "revPBE+D3 single point (26 atoms, 144 k-points): 9 s on 16 vCPUs (AMD EPYC).", "revPBE+D3 relaxation (26 atoms, 36 k-points, 6 steps): 6 s on 16 vCPUs (AMD EPYC).", "revPBE+D3 single point with band energies (26 atoms, 36 k-points, bands at 112 k-points): 7 s on 16 vCPUs (AMD EPYC).", "revPBE+D3 single point with band energies (26 atoms, 36 k-points, bands at 21 k-points): 9 s on 4 vCPUs (AMD EPYC).", "s-dftd3, D3 dispersion energies at several volumes (26 atoms): 1 s on 4 vCPUs (AMD EPYC).", "Together these used 8.0 vCPU-minutes."]}}